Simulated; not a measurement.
{"formula": "CoNi5Pd2", "space_group": "Immm", "property": "plasma frequency and Fermi velocity", "method": {"name": "r²SCAN", "program": "The DFT code and BoltzTraP2 26.3.1", "known_error": "In our tests on 28 metals, its plasma frequencies missed the measured ones by 13% in the median and were mostly too high, most of all in the magnets Fe and FeSn, at 1.7 and 2.6 times the measured."}, "notes": ["BoltzTraP2 interpolated the bands from 948 irreducible k-points. The sums over the Fermi surface are at 300 K, without spin–orbit coupling. The plasma frequency is Drude's, unscreened. All electrons are taken to have one mean free path λ, which isn't calculated. Correlations that make electrons heavier are left out.", "These are the figures of the magnetic order that is given, and can change much with that order.", "The remaining notes are on the crystal's structure and ground state.", "r²SCAN puts the magnetic metals Cr, Fe and Co too low in energy beside many of their compounds, so one that has been made can seem unstable, most of all where that element is among its competing phases.", "r²SCAN can give a metal moments that are too large, or that the real one lacks, and can choose the wrong order."], "structure": {"cell": {"a": 2.569, "b": 4.945, "c": 14.993}, "sites": [["Co", "2a", 0, 0, 0], ["Ni", "2d", 0.5, 0, 0.5], ["Ni", "8l", 0, 0.2505, 0.3894], ["Pd", "4j", 0.5, 0, 0.261]], "relaxed_in": "r²SCAN", "starting_structure": "a calculated one from the Alexandria database"}, "values": {"plasma_frequency_eV": 5.47, "rms_fermi_velocity_1e5_m_per_s": 4.09, "resistivity_times_mean_free_path_1e-16_ohm_m2": 8.57, "lowest_plasma_frequency_eV": 4.69, "highest_plasma_frequency_eV": 6.23, "resistivity_times_mean_free_path_along_best_axis_1e-16_ohm_m2": 6.11, "resistivity_times_mean_free_path_along_worst_axis_1e-16_ohm_m2": 14.1, "spin_polarisation_of_current_percent": 47}, "ground_state": {"method": "r²SCAN", "program": "dft", "energy_above_hull_meV_per_atom": 88, "magnetic_order": "ferromagnetic"}, "notes_on_the_results": {"notes": ["The plasma frequency is 6.23 eV along a, 5.38 along b and 4.69 along c, with a root mean square of 5.47.", "The resistivity times λ is 6.11 × 10⁻¹⁶ Ω m² along a, 8.66 along b and 14.1 along c, with a harmonic mean of 8.57.", "The mean plasma frequency is 4.69 eV for the majority spin and 2.81 eV for the minority spin, which add in squares. In these sums the two spins have 0.14 and 0.67 states per eV and atom, with root-mean-square velocities of 8.39 and 2.32 × 10⁵ m/s. With one relaxation time, the current's spin polarisation is 47%, in favour of the majority spin."]}, "run_times": {"this_property": ["r²SCAN single point with band energies, 7 runs (8 atoms, 960 k-points, spin-polarised): from 21 s (bands at 316 k-points) to 68 s (bands at 320 k-points) on 16 vCPUs (Intel Xeon), summing to 4.3 min.", "BoltzTraP2, band interpolation and Boltzmann transport, 3 runs (8 atoms, 26 bands): from 48 s (141 irreducible k-points) to 56 s (405 irreducible k-points) on 4 vCPUs (AMD EPYC), summing to 2.6 min.", "Together these used 80 vCPU-minutes."]}}